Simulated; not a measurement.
{"formula": "BaSr2MoN4", "space_group": "Pmn2_1", "property": "large polarons", "method": {"name": "r²SCAN, by Fröhlich's model and Feynman's solution of it, from the band masses, the Born charges and the vibrations at Γ", "program": "dft", "known_error": "In our tests on six simple semiconductors and halides, the electrons' coupling lay within 20% of the value that follows from measurements in five (listed by Devreese, arXiv:cond-mat/0004497) and was half of it in CuCl (whose measured phonon we took from memory), and holes, edges of d or f bands and compounds of Pb, Bi or Po weren't tested."}, "notes": ["Masses are in electron masses, at the polar phonons' energy from each band edge, and α is the Fröhlich coupling. The model leaves out short-range forces, which can trap a carrier whatever its α.", "Here k is in the reciprocal vectors of the cell that is given.", "The remaining notes are on the crystal's structure and ground state.", "The gap in r²SCAN is typically 20 to 30% too narrow, by our tests."], "caution": "Some of these results are doubtful; see the notes after them.", "structure": {"cell": {"a": 8.164, "b": 6.76, "c": 5.87}, "sites": [["Ba", "2a", 0, 0.1466, 0], ["Sr", "4b", 0.2439, 0.3244, 0.4931], ["Mo", "2a", 0, 0.8122, 0.4666], ["N", "2a", 0, 0.0862, 0.5237], ["N", "2a", 0, 0.7944, 0.1519], ["N", "4b", 0.1937, 0.6887, 0.5668]], "relaxed_in": "r²SCAN", "starting_structure": "a calculated one from the Alexandria database"}, "values": {"electron_frohlich_coupling": 2.02, "electron_polaron_binding_meV": 102, "electron_polaron_mass_m_e": 1.5, "hole_frohlich_coupling": 3.35, "hole_polaron_binding_meV": 173, "hole_polaron_mass_m_e": 6.4, "mean_longitudinal_polar_phonon_meV": 49}, "ground_state": {"method": "r²SCAN", "program": "dft", "energy_above_hull_meV_per_atom": 80, "magnetic_order": "none"}, "notes_on_the_results": {"notes": ["ε∞ is 5.01 and ε₀ is 11.9, and 1/ε∞ − 1/ε₀, as a mean over directions, is 0.115. The longitudinal polar modes that screen most lie between 24 and 95 meV. One mean stands for them only roughly.", "Electrons, at a point near k = (0, 0.13, 0): the conductivity mass is 1.0, and α uses ⟨√m⟩² = 1.0. Summed over the polar modes, α is 2.02, and with a mean phonon of 49 meV the length √(ħ/2mω) is 8.7 Å. The polaron is bound by 102 meV, and its mass is 1.5. Another valley at the zone-boundary point k = (0, 0.5, 0), 0.08 eV further from the gap, is left out.", "Holes, at the zone-boundary point k = (0, 0.5, 0): the conductivity mass is 2.2, and α uses ⟨√m⟩² = 2.8. Summed over the polar modes, α is 3.35, and with a mean phonon of 49 meV the length √(ħ/2mω) is 5.2 Å. The polaron is bound by 173 meV, and its mass is 6.4. With the band's anisotropy, the coupling is taken to add to the polaron's mass as α = 4.30 would in a round band. By direction and band, the masses run from about 1.0 to 8.5 or more, so one mass stands for them only roughly. So heavy a carrier, with so short a length, may really be a small polaron, which this model doesn't describe."]}, "run_times": {"this_property": ["r²SCAN DFPT Γ-point phonons, permittivity and Born charges with their ground state (16 atoms, 48 k-points, further k-points of its own for the field's response): 59 s on 16 vCPUs (Intel Xeon).", "r²SCAN single point with band energies, 2 runs (16 atoms, 36 k-points): 21 s (bands at 99 k-points) and 22 s (bands at 56 k-points) on 16 vCPUs (Intel Xeon).", "r²SCAN single point with band energies, 3 runs (16 atoms, 36 k-points): from 18 s (bands at 1 k-point) to 23 s (bands at 5 k-points) on 4 vCPUs (Intel Xeon), summing to 61 s.", "Together these used 31 vCPU-minutes."]}}